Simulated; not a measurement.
{"formula": "Y4Zr3O12", "space_group": "P-1", "property": "band gap", "method": {"name": "HSE06, without phonons or spin–orbit coupling, but for the values that name the coupling", "program": "dft"}, "notes": ["HSE06's band edges were sought on its k-mesh, at points where the ground state's bands lie at or near their edges, and where its own levels pointed to a narrower gap. So a place that symmetry doesn't fix is usually taken from those bands, and is only rough.", "Coordinates of k are in the reciprocal axes of the conventional cell."], "structure": {"cell": {"a": 6.318, "b": 6.37, "c": 6.552, "alpha": 99.88, "beta": 98.48, "gamma": 99.61}, "sites": [["Y", "2i", 0.3027, 0.1345, 0.6097], ["Y", "2i", 0.3871, 0.6996, 0.8659], ["Zr", "1a", 0, 0, 0], ["Zr", "2i", 0.1518, 0.6025, 0.3301], ["O", "2i", 0.0224, 0.6787, 0.8824], ["O", "2i", 0.0787, 0.9126, 0.3046], ["O", "2i", 0.1716, 0.4303, 0.5747], ["O", "2i", 0.3138, 0.0662, 0.9406], ["O", "2i", 0.4113, 0.8115, 0.5656], ["O", "2i", 0.4137, 0.5837, 0.1795]], "relaxed_in": "r²SCAN", "starting_structure": "a calculated one from the Materials Project"}, "values": {"band_gap_eV": 5.83, "gap_type": "indirect", "valence_top_at": "near k = (0.04, 0.36, −0.3)", "conduction_bottom_at": "zone-boundary point k = (0.5, 0, 0)", "least_direct_gap_eV": 5.96, "least_direct_gap_at": "zone-boundary point k = (0.5, 0, 0)", "band_gap_with_spin_orbit_eV": 5.83}, "ground_state": {"method": "r²SCAN", "program": "dft", "energy_above_hull_meV_per_atom": 0, "band_gap_eV": 4.71, "magnetic_order": "none"}, "notes_on_the_results": {"notes": ["Spin–orbit coupling doesn't change the gap in r²SCAN on this structure, and so is taken not to change HSE06's."], "on_the_method": {"known_error": "In our tests on crystals other than halides to which it gave 4 to 6 eV, HSE06 missed 14 measured band gaps by 0.4 eV on average, nearly always too narrow, and 28 edges of absorption by as much, either way."}}, "run_times": {"this_property": ["HSE06 single point with band energies (19 atoms, 3×3×3 k-mesh, bands at 8 k-points): 95 s on 16 vCPUs (AMD EPYC).", "r²SCAN+SOC single point with band energies (19 atoms, 48 k-points, with a search for the band edges): 5.9 min on 16 vCPUs (AMD EPYC).", "Together these used 2.0 vCPU-hours.", "Of these, the runs added for a study of the band edges with spin–orbit coupling used 94 vCPU-minutes."]}}